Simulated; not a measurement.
{"formula": "CaBe(PO4)F", "space_group": "P2_1/c", "property": "elastic stiffness", "method": {"name": "r²SCAN, from the stresses under strains of about 1% with the atoms relaxed, at 0 K", "program": "dft", "known_error": "In our tests of r²SCAN on semiconductors and insulators without moments, the bulk modulus was typically 6% from the measured one (167 crystals), and the shear modulus 4%, mostly too high (57)."}, "notes": ["The constants are the independent ones, in Voigt's notation, with x along a and y in the plane of a and b.", "The first three moduli are a polycrystal's, as Hill's means of Reuss's and Voigt's bounds, and they give the sound speeds and the Debye temperature. The hydrostatic bulk modulus is a single crystal's, in the limit of zero pressure. The minimum conductivity is Cahill's estimate of what vibrations alone would carry in the same solid fully disordered, at high temperature, and isn't the crystal's.", "An elastically stable crystal can still have unstable vibrations.", "The remaining notes are on the crystal's structure and ground state.", "The gap in r²SCAN is typically 20 to 30% too narrow, by our tests."], "structure": {"cell": {"a": 4.741, "b": 7.668, "c": 9.728, "beta": 91.18}, "sites": [["Ca", "4e", 0.0041, 0.1113, 0.1704], ["Be", "4e", 0.4552, 0.0864, 0.6618], ["P", "4e", 0.4757, 0.7293, 0.5813], ["O", "4e", 0.2464, 0.601, 0.5395], ["O", "4e", 0.3179, 0.1546, 0.8067], ["O", "4e", 0.3394, 0.6079, 0.1464], ["O", "4e", 0.348, 0.2178, 0.5434], ["F", "4e", 0.2158, 0.5937, 0.8255]], "relaxed_in": "r²SCAN", "starting_structure": "a calculated one from the Materials Project"}, "values": {"bulk_modulus_GPa": 95.5, "shear_modulus_GPa": 56.1, "young_modulus_GPa": 141, "poisson_ratio": 0.25, "elastically_stable": true, "elastic_constants_GPa": {"C11": 129, "C12": 56.1, "C13": 51.1, "C22": 192, "C23": 69.2, "C33": 218, "C44": 75.5, "C55": 49.0, "C66": 44.2, "C15": -10.4, "C25": -2.0, "C35": -5.0, "C46": -3.9}, "density_g_per_cm3": 3.06, "hydrostatic_bulk_modulus_GPa": 92.0, "bulk_modulus_bounds_GPa": [92.0, 99.0], "shear_modulus_bounds_GPa": [54.3, 57.9], "universal_anisotropy_index": 0.41, "bulk_over_shear_modulus": 1.7, "young_moduli_along_x_y_z_GPa": [105, 156, 184], "linear_compressibilities_along_x_y_z_per_TPa": [5.78, 2.66, 2.42], "longitudinal_sound_speed_km_per_s": 7.46, "transverse_sound_speed_km_per_s": 4.28, "mean_sound_speed_km_per_s": 4.75, "debye_temperature_K": 635, "minimum_lattice_thermal_conductivity_W_per_m_K": 1.8}, "measured": ["Measured: density 2.94 g/cm³ (herderite, X-ray)."], "ground_state": {"method": "r²SCAN", "program": "dft", "energy_above_hull_meV_per_atom": 0, "magnetic_order": "none"}, "run_times": {"this_property": ["r²SCAN relaxation in a fixed cell for the elastic constants, 9 runs (32 atoms, 48 k-points): from 13 s (2 steps) to 41 s (6 steps) on 16 vCPUs, summing to 3.9 min."]}}